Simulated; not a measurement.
{"formula": "Ca2PtBi", "space_group": "P4/mmm", "property": "Bader charges", "method": {"name": "r²SCAN+rVV10, with Bader's analysis of the density", "program": "our DFT code", "known_error": "In our tests on over 100 crystals, our DFT code's and VASP's mean charges of an element differed by 0.01 e in the median, and by about 0.3 e at most, in perchlorates, where our DFT code's match a calculation with all the electrons."}, "notes": ["A Bader charge is not an oxidation state: in a salt it's usually smaller, and in an alloy it also counts how the atoms share the space.", "Our own script averages the atoms' charges, and gives any maximum of the density on a bond between two like atoms of a non-metal or metalloid to those atoms.", "Electrons between the atoms, as in an electride, count as an atom's unless the density has a maximum there.", "The values leave out spin–orbit coupling."], "values": {"mean_charges_e": {"Ca": 1.35, "Pt": -1.65, "Bi": -1.05}, "mean_basin_volumes_Å3": {"Ca": 13.9, "Pt": 32.0, "Bi": 40.1}}, "structure": {"cell": {"a": 3.513, "c": 8.106}, "sites": [["Ca", "2g", 0, 0, 0.2084], ["Pt", "1c", 0.5, 0.5, 0], ["Bi", "1d", 0.5, 0.5, 0.5]], "relaxed_in": "r²SCAN+rVV10", "starting_structure": "a calculated one from the Alexandria database"}, "ground_state": {"method": "r²SCAN+rVV10", "program": "our DFT code", "energy_above_hull_meV_per_atom": 144, "magnetic_order": "none"}, "run_times": {"this_property": ["Our DFT code, r²SCAN+rVV10 single point with Bader charges (4 atoms, 2,048 k-points): 15 s on 4 vCPUs (AMD EPYC)."]}}